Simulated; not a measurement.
{"formula": "MgZn3Se4", "space_group": "P-43m", "property": "lattice thermal conductivity", "of": {"temperature_K": 600}, "method": {"name": "the phonons' Boltzmann equation with three-phonon, four-phonon and isotope scattering, and wave-like tunnelling between branches, on forces from r²SCAN", "program": "The DFT code, phono3py 4.13 and FourPhonon 1.3, with our own scripts for the force constants", "known_error": "In our test of r²SCAN near 300 K on 44 crystals that are bonded in three dimensions, it lay typically 13% above single crystals' measured values and 50% above polycrystals', and one in ten was off by a factor of 2."}, "notes": ["The conductivity is the ordered model's. Scattering by disorder is left out, so the disordered alloy's may be several times lower, above all where it mixes unlike masses.", "The conductivity is a mean over directions, for the perfect lattice as it is at 0 K, whether or not that survives to this temperature.", "The force constants were fitted to the forces in 78 randomly displaced supercells, with Born charges found by perturbation theory with r²SCAN.", "The strongest bonds set the cubic forces' share, which says little of a loosely held atom.", "The carriers' medians are weighted by the heat that each mode carries, and that of the free path needn't be the product of the other two. These medians follow whichever modes still carry the heat, so more scattering can raise them.", "Branches are counted from the lowest at each wavevector.", "The phonons' mesh has 1,331 wavevectors, and a listed mode's share of the heat is that of all its equivalent wavevectors together. The modes nearest Γ also stand for the longer waves that the mesh misses, so their shares, and those of the lowest frequencies, depend on the mesh. The four-phonon rates are sampled at random, so the lifetime and share of a mode that is scattered mostly that way can be far off.", "Tunnelling between branches is in the conductivity, and is left out of the shares of the heat and of the medians. Tunnelling isn't calculated again for any figure in grains, with one isotope or without four-phonon scattering.", "The grains' walls are taken to scatter every phonon.", "Wavevectors q are in the reciprocal axes of the conventional cell.", "The remaining notes are on the crystal's structure and ground state.", "The gap in r²SCAN is typically 20 to 30% too narrow, by our tests."], "structure": {"cell": {"a": 5.738}, "sites": [["Mg", "1a", 0, 0, 0], ["Zn", "3c", 0, 0.5, 0.5], ["Se", "4e", 0.2562, 0.2562, 0.2562]], "relaxed_in": "r²SCAN", "starting_structure": "an ordered model of a disordered alloy, made by putting other elements into a structure from the Materials Project or the Crystallography Open Database and relaxing it with the learned potential PET-OMat"}, "values": {"conductivity_W_per_m_K": 5.7, "isotopically_pure_conductivity_W_per_m_K": 5.8, "conductivity_in_100_nm_grains_W_per_m_K": 3.5, "lattice_thermal_diffusivity_mm2_per_s": 3.3, "isochoric_heat_capacity_MJ_per_m3_K": 1.73, "heat_carriers": {"median_free_path_nm": 51, "median_speed_km_per_s": 2.1, "median_lifetime_ps": 20, "percent_of_heat_capacity_that_carries_half_the_heat": 1.3}, "frequency_below_which_heat_is_carried_cm-1": {"50%": 45, "90%": 95}, "percent_of_heat_by_frequency_cm-1": {"0 to 20": 12, "20 to 40": 32, "40 to 60": 27, "60 to 80": 13, "80 to 100": 8, "100 to 120": 2, "120 to 140": 1, "140 to 160": 2, "over 160": 3}, "percent_of_heat_by_branch": {"1": 29, "2": 24, "3": 23, "4": 2, "5": 2, "6": 3, "7 to 24": 17}, "modes_that_carry_the_most_heat": [{"branch": 3, "at": "q = (1/11, 0, 0)", "equivalent_wavevectors": 6, "frequency_cm-1": 22, "speed_km_per_s": 4.1, "lifetime_ps": 110, "percent_of_heat": 6.1}, {"branch": 3, "at": "q = (1/11, 1/11, 0)", "equivalent_wavevectors": 12, "frequency_cm-1": 34, "speed_km_per_s": 4.4, "lifetime_ps": 47, "percent_of_heat": 5.2}, {"branch": 1, "at": "q = (1/11, 0, 0)", "equivalent_wavevectors": 6, "frequency_cm-1": 14, "speed_km_per_s": 2.6, "lifetime_ps": 170, "percent_of_heat": 3.8}, {"branch": 2, "at": "q = (1/11, 0, 0)", "equivalent_wavevectors": 6, "frequency_cm-1": 14, "speed_km_per_s": 2.6, "lifetime_ps": 170, "percent_of_heat": 3.8}, {"branch": 1, "at": "q = (2/11, 1/11, 0)", "equivalent_wavevectors": 24, "frequency_cm-1": 24, "speed_km_per_s": 2.5, "lifetime_ps": 62, "percent_of_heat": 3.5}, {"branch": 3, "at": "q = (2/11, 1/11, 0)", "equivalent_wavevectors": 24, "frequency_cm-1": 51, "speed_km_per_s": 4.0, "lifetime_ps": 22, "percent_of_heat": 3.1}, {"branch": 1, "at": "q = (1/11, 1/11, 0)", "equivalent_wavevectors": 12, "frequency_cm-1": 13, "speed_km_per_s": 1.8, "lifetime_ps": 120, "percent_of_heat": 2.2}, {"branch": 3, "at": "q = (2/11, 1/11, 1/11)", "equivalent_wavevectors": 24, "frequency_cm-1": 59, "speed_km_per_s": 4.1, "lifetime_ps": 13, "percent_of_heat": 1.9}], "heat_capacity_weighted_anharmonic_linewidth_percent_of_frequency": 2.4, "that_linewidth_without_four_phonon_scattering_percent": 0.9, "cubic_forces_at_classical_thermal_displacements_percent_of_harmonic": 30, "four_phonon_percent_of_heat_carrying_phonons_scattering": 26, "tunnelling_percent_of_conductivity": 3}, "ground_state": {"method": "r²SCAN", "program": "dft", "energy_above_hull_meV_per_atom": 14, "magnetic_order": "none"}, "notes_on_the_results": {"notes": ["The conductivity would be 42% higher without four-phonon scattering, and 1% lower in the relaxation-time approximation.", "Our own correction for the longest sound waves, which phono3py's mesh samples poorly, gives 10% of the conductivity.", "A separate calculation of its harmonic spectrum, by frozen waves, found no imaginary mode at its own wavevectors."]}, "run_times": {"this_property": ["Drawing of randomly displaced supercells: 1 s on 4 vCPUs (Intel Xeon).", "r²SCAN single point, 36 runs: from 6 s (32 atoms, 12 k-points) to 19 s (40 atoms, 16 k-points) on 16 vCPUs, summing to 7.3 min.", "r²SCAN single point, 46 runs: from 13 s (24 atoms, 2×2×2 k-mesh) to 29 s (40 atoms, 6 k-points) on 4 vCPUs (AMD EPYC), summing to 17 min.", "r²SCAN DFPT permittivity and Born charges with their ground state (8 atoms, 5×5×5 k-mesh, 5×5×5 k-mesh for the density and further k-points of its own for the field's response): 28 s on 4 vCPUs (AMD EPYC).", "phono3py and FourPhonon, phonon Boltzmann transport with three-phonon scattering and randomly sampled four-phonon processes, after a fit of force constants to given forces (8 atoms, 1,331 three-phonon q-points): 61 s on 16 vCPUs (Intel Xeon).", "Together these used 3.4 vCPU-hours."]}}